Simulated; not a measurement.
{"step": "CCN* → C2* + N*", "face": "Ru(0001)", "about": "Part of a survey of atoms and small clusters of C, B, Si and P, some with N or O, which a precursor or co-reactant might leave in the thermal atomic layer deposition of Ru on itself. The slab was cut from the crystal at rev-vdW-DF2's lattice (a = 2.711, c = 4.276 Å), and is 6.4 Å thick, with its lowest 50% of atoms held. In rev-vdW-DF2's tests of this slab with Cl, CO and an adatom, a finer k-mesh than the energies' moved an energy of adsorption by up to 0.01 eV (0.5%), a wider cell (where the site was the same) by 0.01 eV (0.6%), and more held layers by 0.07 eV (3.3%), where the percentages are of those energies' mean size.", "method": "Plane-wave PAW DFT in our DFT code. rev-vdW-DF2 made the structures and vibrations, from starts that learned potentials proposed, and r²SCAN+rVV10, optB88-vdW and RPBE are single points on those structures. optB88-vdW is close kin to rev-vdW-DF2, so their agreement shows little, and RPBE has no dispersion, so it binds large fragments too weakly. A star marks what is adsorbed. Each fragment is alone in its cell on a clean face, where a film that grows is crowded and rough. Energies are electronic, with no zero-point energy unless they say so. The slab is Ru64, with its lowest 32 atoms held, in a cell of 1.02 nm² by 22.5 Å, with a dipole correction. Its k-mesh is 2×2 shifted for structures and 3×3 shifted for energies, which are extrapolated from a Gaussian smearing of 0.2 eV. Each energy had a search for lower electronic states. rev-vdW-DF2's also tested for a magnet, and the other methods have spin only where it found one. Wavenumbers are with the slab held still, so by the reduced mass the stretch of a bond to one of its atoms is too low, by up to about half where that atom is much the lighter. Reactants and products are each at their lowest found, and apart, from runs that aren't among those timed here. Atoms count as bonded within 1.22 times the sum of their covalent radii plus 0.1 Å, and hollows of different stacking aren't told apart.", "search": "The learned potential PET-MAD began 18 scans and 40 guesses with the bonds half made, and refined the lowest, which it also tried at 24 other places. Another learned potential climbed from 32 copies of the lowest tops. DFT tried 1 of the lowest paths, and a lower one may exist. Moves between sites and conformers are taken to be faster than the step. One calculator jumped between all these structures, which is the likely cause of any warning on its trajectory's energy.", "known_errors": ["Against 15 barriers of small molecules on Ru, Rh, Ir and NiAl, derived from measurements (three are those of functionals that match molecular beams, one of them RPBE), the mean absolute error was 0.41 eV (46% of the mean size) in rev-vdW-DF2, 0.50 (55%) in r²SCAN+rVV10, 0.35 (39%) in optB88-vdW and 0.16 (18%) in RPBE. On average rev-vdW-DF2 put the 7 from the gas 0.56 eV (77%) too low, the 5 splittings on the surface 0.29 eV (31%) too low and the 3 recombinations 0.28 eV (22%) too high. In rev-vdW-DF2, 29 differences between them of over 0.2 eV (0.87 on average) were 58% off, and 86% had the right sign. So rev-vdW-DF2 missed our pass mark (0.2 eV and 25%, with differences under 50% off and 85% right in sign). RPBE met it. Trends between faces are barely tested. No measured case had a halogen, a precursor or a large ligand, or was on Mo or a silicide.", "No measured case had B, Si, P, a bare cluster or a C–C scission, and the error in an energy of formation grows with each atom.", "A random 162 steps were searched again on PET-MAD alone, about three times as hard and from another seed. In rev-vdW-DF2 its top was over 0.1 eV lower (about 14% of a typical barrier) in 24, and that much higher in 11. Only 10 of the lower ones were converged saddles that lead to the products, and those were at most 0.5 eV lower.", "As a test of the program alone, VASP made r²SCAN+rVV10 single points on the same structures for 1099 steps of smaller fragments without spin. Its barriers differed from our DFT code's by a mean 0.004 eV (0.6% of their mean size), and by at most 0.03."], "outcome": "The top is a saddle that was converged on DFT's forces, with a negative curvature along its mode. DFT relaxations from its two sides gave the structures before and after it. Those could stop at 0.05 eV/Å, so either may be a shelf and no true minimum.", "top_above_the_reactants_eV": {"rev-vdW-DF2": 1.08, "r²SCAN+rVV10": 1.03, "optB88-vdW": 1.28, "RPBE": 1.54, "range": "0.51 eV, 41% of their mean size (0.25 eV without RPBE)"}, "reaction_energy_eV": {"rev-vdW-DF2": -0.94, "r²SCAN+rVV10": -1.16, "optB88-vdW": -0.75, "RPBE": -0.44, "range": "0.72 eV, 88% of their mean size (0.41 eV without RPBE)", "signs": "agree"}, "rates": {"about": "By transition-state theory, at kT/h over the highest in free energy of the top and the two sides, with no tunnelling, diffusion or count of equivalent paths. Where two fragments meet, a constant is per site, and is to be multiplied by both coverages. The adsorbate's atoms vibrate harmonically on a rigid slab, with imaginary modes and those under 50 cm⁻¹ raised to that, which understates the entropy of what is loosely bound.", "°C": [200, 300, 400], "forward": {"rev-vdW-DF2_zero_point_change_to_the_top_eV": -0.09, "rev-vdW-DF2_prefactor_over_the_top_at_300_°C_per_s": "5.6e+11", "log10_rate_constant_per_s": {"rev-vdW-DF2": [1.2, 3.1, 4.4], "r²SCAN+rVV10": [1.7, 3.5, 4.7], "optB88-vdW": [-1.0, 1.2, 2.8], "RPBE": [-3.8, -1.1, 0.9], "range": [5.5, 4.6, 3.8], "range_without_RPBE": [2.7, 2.3, 1.9]}}, "backward": {"rev-vdW-DF2_zero_point_change_to_the_top_eV": -0.05, "rev-vdW-DF2_prefactor_over_the_top_at_300_°C_per_s": "1.2e+13", "log10_rate_constant_per_s": {"rev-vdW-DF2": [-7.9, -4.2, -1.6], "r²SCAN+rVV10": [-9.8, -5.7, -2.9], "optB88-vdW": [-8.1, -4.3, -1.7], "RPBE": [-7.6, -3.9, -1.3], "range": [2.2, 1.8, 1.6], "range_without_RPBE": [1.9, 1.5, 1.3]}}}, "in_rev-vdW-DF2": {"apart": {"CCN*": "C to 3 Ru", "C2*": "C to 3 Ru (×2)", "N*": "N to 3 Ru"}, "along_the_path": {"before": {"eV_against_the_top_on_the_structures_mesh": -0.9, "parting_C2–N3_Å": 1.26, "bonded": "C to 3 Ru; C to 2 Ru; N to 1 Ru"}, "top": {"eV_against_the_top_on_the_structures_mesh": 0.0, "parting_C2–N3_Å": 1.8, "bonded": "C to 3 Ru (×2); N to 3 Ru"}, "after": {"eV_against_the_top_on_the_structures_mesh": -0.49, "parting_C2–N3_Å": 2.4, "bonded": "C to 3 Ru (×2); N to 3 Ru"}}, "at_the_top": {"bonds_to_the_slab_Å": {"C1–Ru(s)": [2.04, 2.12, 2.12], "C2–Ru(s)": [2.14, 2.17, 2.24], "N3–Ru(s)": [1.94, 1.99, 2.04]}, "own_bonds_Å": {"C1–C2": 1.38, "C2–N3": 1.8}, "bader_charge_e": -1.47, "bader_charges_e": {"C1": -0.45, "C2": -0.24, "N3": -0.78}, "work_function_eV": {"clean": 5.3, "with_it": 5.45}, "d_band_centre_of_the_bonded_atoms_when_clean_eV": -1.46, "largest_move_of_a_slab_atom_Å": 0.2, "wavenumbers_cm-1": "503i 291 351 368 383 445 471 483 1191", "structure_Å": "C1 0.00 0.00 1.38; C2 -0.03 -1.38 1.51; N3 1.50 -2.27 1.23; Ru(s) -1.45 -0.75 0.03; Ru(s) 0.04 1.61 0.13; Ru(s) 1.49 -0.68 0.03; Ru(s) -0.04 -3.09 0.18; Ru(s) 2.82 -3.12 0.08"}}, "run_times": ["a search for a fragment's poses with the learned potential PET-MAD (67 atoms): 624 s on 16 vCPUs (Intel Xeon).", "a search for a step's saddles with the learned potential PET-MAD (67 atoms): 941 s on 16 vCPUs (Intel Xeon).", "rev-vdW-DF2 search for a saddle and its ends in our DFT code, with the learned potential PET-MAD choosing the steps (67 atoms): 324 s on 16 vCPUs (AMD EPYC).", "rev-vdW-DF2 relaxation of a slab in our DFT code (64 atoms): 29 s on 16 vCPUs (AMD EPYC).", "rev-vdW-DF2 single point on a slab in our DFT code, with a search for lower electronic states, 3 runs (64 to 67 atoms): 16 to 310 s each on 16 vCPUs (AMD EPYC, Intel Xeon).", "r²SCAN+rVV10 single point on a slab in our DFT code, with a search for lower electronic states, 2 runs (64 to 67 atoms): 121 to 130 s each on 16 vCPUs (AMD EPYC).", "optB88-vdW single point on a slab in our DFT code, with a search for lower electronic states, 2 runs (64 to 67 atoms): 32 to 53 s each on 16 vCPUs (AMD EPYC).", "RPBE single point on a slab in our DFT code, with a search for lower electronic states, 2 runs (64 to 67 atoms): 24 to 48 s each on 16 vCPUs (AMD EPYC).", "searches for saddles and their ends with a learned potential, and not DFT (67 atoms): 10 s on one shared H100.", "rev-vdW-DF2 force constants of an adsorbate by finite differences in our DFT code (67 atoms): 248 s on 16 vCPUs (AMD EPYC)."]}